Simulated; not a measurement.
{"formula": "LaAuN", "space_group": "I4/mmm", "property": "refractive index and optical absorption", "method": {"name": "r²SCAN by independent particles, moved to HSE06's gap, without excitons, local fields, phonons or spin–orbit coupling", "program": "dft", "known_error": "In our tests on 54 crystals with direct gaps over 1.2 eV, it missed the refractive index measured below the gap by 3% on average, while Abbe numbers were about a quarter too high, and absorption near the edge was often only half the measured."}, "notes": ["If p, d or f levels of Au form a band edge, spin–orbit coupling mixes them, which can shrink the spread between polarisations. r²SCAN misplaces the f levels of La, so the transitions from or to them are unreliable.", "Coordinates of k are in the reciprocal axes of the conventional cell."], "caution": "Some of these results are doubtful; see the notes after them.", "values": {"refractive_index_at_long_wavelengths": 3.58, "electronic_permittivity": 12.8, "refractive_index_at_589_nm": 3.13, "refractive_index_at_589_nm_by_polarisation": {"across c": 2.7, "along c": 3.84}, "birefringence_at_long_wavelengths": 0.466, "birefringence_at_589_nm": 1.139, "abbe_number": null, "onset_of_direct_absorption_at_1_per_μm_eV": 0.66, "onset_above_band_gap_eV": 0.24, "onset_of_direct_absorption_at_10_per_μm_eV": 1.21, "direct_absorption_at_589_nm_per_μm": 10, "efficiency_of_an_ideal_solar_cell_0.5_μm_thick_by_direct_absorption_percent": 9.2}, "structure": {"cell": {"a": 3.723, "c": 18.014}, "sites": [["La", "4e", 0, 0, 0.1767], ["Au", "4e", 0, 0, 0.4298], ["N", "4e", 0, 0, 0.3072]], "relaxed_in": "r²SCAN", "starting_structure": "a calculated one from the Alexandria database"}, "ground_state": {"method": "r²SCAN", "program": "dft", "energy_above_hull_meV_per_atom": 42, "magnetic_order": "none"}, "notes_on_the_results": {"notes": ["Every transition is moved down by 0.10 eV, which makes the least direct gap 0.63 eV, as in HSE06. The band gap in HSE06 is 0.41 eV, and without phonons nothing is absorbed between the two.", "The transition across r²SCAN's least direct gap, at the zone-boundary point k = (0.5, 0.5, 0), is allowed: its Kane energy 2|p|²/m is 1.62 eV, as a mean over polarisations (2.4 across c and 0.00 along c).", "Some polarisation reaches 1 per μm at 0.64 eV, and at 1.02 eV all of them do, a spread of 0.38 eV. By axis, it is first reached at 0.64 eV across c and 1.02 eV along c.", "Up to 8 eV, the mean ε₂, smoothed by 0.1 eV, has peaks of 9.4 at 1.5 eV, 16 at 3.1 eV and 6.5 at 7.2 eV.", "Light of 589 nm lies above the direct gap, so the index there is the real part of a complex one, which we haven't tested and which can change fast with the wavelength. The mean index rises by 0.7654 from 656 to 486 nm, for an Abbe number of 2.8, which doesn't count, since the crystal absorbs at or near those wavelengths.", "Sunlight (AM1.5G) offers 66.8 mA/cm² above the band gap of 0.41 eV, of which a film 500 nm thick on a mirror, with no reflection at its front, absorbs 60.3 by direct transitions. With only the radiative loss of a perfect absorber with that gap, a film's efficiency would be 9.2%.", "Spin–orbit coupling, which is left out, narrows the least direct gap by 0.06 eV, and may move the onsets by as much.", "The onsets share the error of HSE06's gap. In our tests on 27 semiconductors to which it gave under 1 eV, HSE06 missed the measured gap by 0.2 eV on average.", "The remaining notes are on the crystal's structure and ground state.", "In r²SCAN, a gap as narrow as this crystal's is often half the real one, or less."]}, "run_times": {"this_property": ["HSE06 single point with band energies (6 atoms, 147 k-points, bands at 6 k-points): 19 s on 16 vCPUs (Intel Xeon).", "r²SCAN single point with independent-particle optics (6 atoms, 256 k-points, 128-point k-mesh for the optics, 84 bands, k·p interpolation between the k-points): 71 s on 4 vCPUs (Intel Xeon).", "r²SCAN single point with independent-particle optics (6 atoms, 256 k-points, 1 k-point for the optics, 34 empty bands): 19 s on 4 vCPUs (Intel Xeon).", "Together these used 11 vCPU-minutes."]}}